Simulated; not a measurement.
{"formula": "LiMoO2(AsO4)", "space_group": "P2_1", "property": "effective masses", "method": {"name": "r²SCAN without spin–orbit coupling or phonons, as the bare bands' conductivity masses, averaged over each edge's carriers at 300 K", "program": "The DFT code and BoltzTraP2 26.3.1", "known_error": "In our tests against HSE06 with spin–orbit coupling, r²SCAN's mean masses were 8% off for the electrons of 12 semiconductors and 13% off for the holes of nine, which were mostly too light."}, "notes": ["A carrier's mass is the harmonic mean over directions.", "The distance to the next band is the least at one k-point, among the states within 0.1 eV of the edge.", "Values are capped at 50 mₑ. A heavier mass is only rough, and the interpolation's noise can make it far too light.", "Coordinates of k are in the reciprocal axes of the conventional cell.", "The remaining notes are on the crystal's structure and ground state.", "The gap in r²SCAN is typically 20 to 30% too narrow, by our tests."], "structure": {"cell": {"a": 5.148, "b": 8.54, "c": 10.349, "beta": 94.89}, "sites": [["Li", "2a", -0.0163, 0, 0.377], ["Li", "2a", 0.2931, 0.3217, 0.8943], ["Mo", "2a", 0.1198, 0.6412, 0.3383], ["Mo", "2a", 0.3204, 0.1553, 0.1507], ["As", "2a", 0.1605, 0.9233, 0.8902], ["As", "2a", 0.3711, 0.29, 0.4599], ["O", "2a", 0.034, 0.1125, 0.2163], ["O", "2a", 0.0711, 0.2943, 0.726], ["O", "2a", 0.109, 0.9685, 0.729], ["O", "2a", 0.1217, 0.3612, 0.0592], ["O", "2a", 0.1657, 0.1494, 0.4973], ["O", "2a", 0.2338, 0.0989, 0.9624], ["O", "2a", 0.2494, 0.4714, 0.4825], ["O", "2a", 0.3331, 0.786, 0.454], ["O", "2a", 0.3444, 0.6157, 0.2316], ["O", "2a", 0.394, 0.7915, 0.9291], ["O", "2a", 0.4501, 0.2738, 0.3047], ["O", "2a", 0.4924, 0.985, 0.1743]], "relaxed_in": "r²SCAN", "starting_structure": "a measured one from the Crystallography Open Database"}, "values": {"electron_mass_mₑ": 2.7, "electron_masses_by_direction_mₑ": {"at 4° from [101]": 1.8, "along b": 2.5, "at 26° from a": 5.7}, "electron_density_of_states_mass_mₑ": 2.5, "effective_density_of_conduction_states_at_300_K_per_cm3": 9.8e+19, "conduction_bottom_at": "zone-boundary point k = (0, 0, 0.5)", "distance_to_the_next_conduction_band_eV": 0.15, "hole_mass_mₑ": 2.6, "hole_masses_by_direction_mₑ": {"along a": 1.1, "along b": 4.2, "normal to the ab plane": "over 50"}, "hole_density_of_states_mass_mₑ": 4.0, "effective_density_of_valence_states_at_300_K_per_cm3": 2e+20, "valence_top_at": "zone-boundary point k = (0, 0, 0.5)", "distance_to_the_next_valence_band_eV": 0.03}, "ground_state": {"method": "r²SCAN", "program": "dft", "energy_above_hull_meV_per_atom": 19, "magnetic_order": "none"}, "notes_on_the_results": {"notes": ["Holes, whose edge lies at the zone-boundary point k = (0, 0, 0.5): 1.11 mₑ along a, 4.18 along b and 740 normal to the ab plane, with a harmonic mean of 2.62. Their density-of-states mass, with all bands and valleys, is 4.02 mₑ. At the edge's own wavevector, the next band lies 0.21 eV lower. Among the states within 0.1 eV of the edge, that vertical distance falls to about 0.03 eV."]}, "run_times": {"this_property": ["r²SCAN single point with band energies, 5 runs (36 atoms, 24 k-points): from 23 s (bands at 38 k-points) to 2.7 min (bands at 320 k-points) on 16 vCPUs (AMD EPYC), summing to 7.9 min.", "r²SCAN single point with band energies (36 atoms, 24 k-points, bands at 1 k-point): 25 s on 4 vCPUs (AMD EPYC).", "BoltzTraP2, band interpolation and Boltzmann transport (36 atoms, 8 bands, 496 irreducible k-points): 4 s on 4 vCPUs (AMD EPYC).", "Together these used 2.1 vCPU-hours."]}}